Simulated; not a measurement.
{"formula": "CdO", "space_group": "F-43m", "property": "electronic permittivity and Born charges", "method": {"name": "HSE06 perturbation theory, with the ions held, on the structure from r²SCAN", "program": "dft", "known_error": "In our tests of HSE06 on 19 crystals without moments, the electronic permittivity was typically 2% from the measured one, and at worst 35% too low."}, "notes": ["The indices and the reflectance, at normal incidence, hold well below the gap and above the vibrations, and the polarisability is by Clausius and Mossotti's relation.", "The structure's stability wasn't tested in HSE06.", "The remaining notes are on the crystal's structure and ground state.", "The gap of an oxide of Zn, Cd, In or tetravalent Sn in r²SCAN is often half the real one."], "caution": "Some of these results are doubtful; see the notes after them.", "values": {"electronic_permittivity": 4.87, "refractive_index": 2.21, "principal_refractive_indices": [2.206, 2.206, 2.206], "birefringence": 0.0, "reflectance_below_the_gap": 0.141, "electronic_polarisability_Å3_per_formula_unit": 4.38, "electronic_permittivity_tensor": [[4.87, 0, 0], [0, 4.87, 0], [0, 0, 4.87]], "born_charges_e": [{"site": "Cd", "mean": 2.31}, {"site": "O", "mean": -2.31}]}, "measured": ["Measured on CdO (Fm-3m): electronic permittivity 5.4.", "Measured on CdO (Fm-3m): electronic permittivity 5.9.", "Measured on CdO (monteponite (halite type), Fm-3m): refractive index 2.49 (at 589 nm).", "Measured on CdO (rock salt): refractive index 2.49.", "Measured on CdO (phase not stated): refractive index 2.49 (lithium light)."], "structure": {"cell": {"a": 5.072}, "sites": [["Cd", "4a", 0, 0, 0], ["O", "4c", 0.25, 0.25, 0.25]], "relaxed_in": "r²SCAN", "starting_structure": "a calculated one from the Open Quantum Materials Database"}, "ground_state": {"method": "r²SCAN", "program": "dft", "energy_above_hull_meV_per_atom": 93, "magnetic_order": "none"}, "notes_on_the_results": {"notes": ["Where the gap without exact exchange is narrow or closed, as it is here, HSE06's electronic permittivity can be far off.", "The remaining notes are on the crystal's structure and ground state.", "The crystal lies 93 meV per atom above another structure of this formula, a measured one (COD 9006671) in space group Fm-3m."]}, "run_times": {"this_property": ["HSE06 single point (2 atoms, 6×6×6 k-mesh): 4 s on 16 vCPUs (AMD EPYC).", "HSE06 DFPT permittivity and Born charges with their ground state (2 atoms, 6×6×6 k-mesh, 8×8×8 non-uniform k-mesh for the field's response in a reduced basis, 4×4×4 k-mesh for the exact exchange in that response): 39 s on 16 vCPUs (AMD EPYC).", "Together these used 11 vCPU-minutes."]}}